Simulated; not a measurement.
{"formula": "Ba2NiSi3", "space_group": "P-62m", "property": "vacancy", "of": {"defect": "Ni vacancy", "site": ["Ni", "1a", 0, 0, 0], "charge": 0}, "method": {"name": "r²SCAN supercell, relaxed in a fixed cell", "program": "dft", "known_error": "In 25 pure metals the vacancy's energy was 0.3 eV from the measured one on average and up to 1.1 eV off; no alloy or metallic compound was checked, and of magnetic compounds only two oxides, whose O vacancies were 0.3 and 0.9 eV too high."}, "notes": ["It is in a supercell of 54 atoms that repeats every 11.4 Å.", "In the compound the chemical potential of Ni is at most its element's, and wherever it is lower, the vacancy costs less by as much.", "An element's sites are numbered in the order in which the structure lists them."], "structure": {"cell": {"a": 11.429, "c": 3.89}, "sites": [["Ba", "3f", 0.2874, 0, 0], ["Ba", "3f", 0.6178, 0, 0], ["Ni", "1a", 0, 0, 0], ["Ni", "2c", "1/3", "2/3", 0], ["Si", "3g", 0.8777, 0, 0.5], ["Si", "6k", 0.2207, 0.5381, 0.5]], "relaxed_in": "r²SCAN", "starting_structure": "a measured one from the Crystallography Open Database"}, "values": {"formation_energy_with_its_atom_put_in_its_element_eV": 1.66, "the_same_with_no_atom_moved_eV": 1.8, "element_as": "ferromagnetic fcc Ni (space group Fm-3m)", "change_of_net_moment_muB": 0.0}, "ground_state": {"method": "r²SCAN", "program": "dft", "energy_above_hull_meV_per_atom": 2, "magnetic_order": "none"}, "notes_on_the_results": {"notes": ["Of the sites that DFT relaxed, the cheapest is Ni1.", "Relaxing moves the nearest atoms: 6 Si by 0.04 Å outwards.", "A learned potential (PET-OMat) gave DFT its first guesses, and found no other low minimum by pushing the atoms around this vacancy. Also relaxed: Ni2, 0.29 eV higher (its largest move is Ni's 0.06 Å). That comparison is only on the relaxation's coarser k-points."]}, "run_times": {"this_property": ["The learned potential PET-OMat, relaxations of a supercell with a vacancy (53 atoms, 2 defect positions): 41 s on 16 vCPUs (Intel Xeon).", "r²SCAN relaxation in a fixed cell, 3 runs (3×3×3 k-mesh): from 26 s (54 atoms, 5 steps) to 48 s (53 atoms, 5 steps) on 16 vCPUs, summing to 1.9 min.", "r²SCAN single point, 5 runs (53 atoms): from 55 s to 84 s (both of those: 3×3×3 k-mesh, spin-polarised) on 16 vCPUs (Intel Xeon), summing to 5.8 min.", "r²SCAN single point, 4 runs: from 38 s (18 atoms, 375 k-points) to 55 s (53 atoms, 3×3×3 k-mesh) on 4 vCPUs (Intel Xeon), summing to 3.0 min.", "Together these used 2.4 vCPU-hours.", "Its runs, timed or not, include those on the perfect crystal, but not any shared ones behind its element's energy."]}}